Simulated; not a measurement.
{"formula": "AuSn4", "space_group": "Ccce", "property": "dilute substitutional solute", "of": {"solute": "Co"}, "method": {"name": "r²SCAN supercell, relaxed in a fixed cell and corrected for its strain", "program": "dft", "known_error": "In pure non-magnetic metals, plain r²SCAN missed 22 measured heats of solution by 0.13 eV on average and up to 0.5, 32 changes of volume by 0.6 Å³ and up to 3.8, with transition metals' the worst, and 18 bindings with a vacancy by 0.07 eV and up to 0.2, and all three heats at saturation were 0.3 to 0.7 eV too high; no compound was checked."}, "notes": ["One atom of Co took the place of one of Au or Sn in a supercell of 60 atoms that repeats every 11.9 Å, and the atoms were relaxed in the fixed cell. Each of two unlike sites was calculated.", "The values leave out spin–orbit coupling.", "The remaining notes are on the crystal's structure and ground state.", "r²SCAN puts grey tin, the reference for Sn, about 0.1 eV per atom too far below white tin, the metal (against the real difference in Mehl et al., arXiv:2010.07168). So a metal's formation energy can be about 0.1 eV too high for each Sn atom, as our fit to measured intermetallics also finds, with a wide scatter. That changes its energy above the hull only where elemental Sn is a competing phase."], "structure": {"origin_choice": 2, "cell": {"a": 6.577, "b": 11.854, "c": 6.538}, "sites": [["Au", "4a", 0, 0.25, 0.25], ["Sn", "16i", 0.1647, 0.1194, 0.5852]], "relaxed_in": "r²SCAN", "starting_structure": "a calculated one from the Materials Project"}, "values": {"replaces": "Au", "heat_of_solution_from_its_element_eV": 0.0, "chemical_potential_of_the_replaced_atom_for_that_heat_from_its_element_eV": -0.29, "heat_of_solution_at_saturation_eV": 0.0, "change_of_volume_Å3_per_solute_atom": -15.1}, "ground_state": {"method": "r²SCAN", "program": "dft", "energy_above_hull_meV_per_atom": 85, "magnetic_order": "none"}, "notes_on_the_results": {"notes": ["Its heat of solution on Au is 0.00 eV, counted from ferromagnetic fcc Co (space group Fm-3m, lower in r²SCAN than its usual form). By these energies the host lies above a mixture of other phases, and so can't grow in equilibrium. The conditions that those would set stand in for its growth, with a chemical potential, counted from the element at 0 K, of −0.29 eV for Au. The heat would be 1.02 eV on Sn. None of the compounds of Co that were calculated would form first in that growth, so the heat at saturation is the same. With little or no cost even then, it may dissolve far beyond the dilute limit, or form a compound that isn't listed. The host lies 85 meV per atom above its competing phases of other formulas, and is taken as level with them for the chemical potentials, which is a convention: setting them by the host and some of those phases could move a heat by many times that much. r²SCAN puts the magnetic metal Co too low in energy beside many of its compounds, so a heat that is counted from it may be some tenths of an eV too high, above all where the solute loses its moment.", "With the Co on Au, relaxing moves the nearest atoms: 8 Sn by 0.20 Å inwards. The Co stays on the site, and as nearest neighbours has 8 Sn at 2.69 Å. By the cell's stress and the host's bulk modulus, each atom of Co would shrink the crystal by 15.1 Å³, or 59% of a mean atom's volume. For the fixed cell's strain, 0.02 eV has been taken off its energy there. The Co has next to no moment.", "On Sn the Co would change the volume by −3.9 Å³, ends 1.82 Å off the site, and has 6 Sn at 2.51 to 2.81 Å and 1 Au at 2.70 Å.", "No site between the atoms was calculated. Each cell was relaxed again after the Co had been pushed 0.3 Å off its place, so that no symmetry could hold it. That gained no more than 0.02 eV. A lower form may still have been missed. Zero-point motion and the entropy of vibrations are left out."]}, "run_times": {"this_property": ["Choice of a supercell: 2 s on 16 vCPUs (AMD EPYC).", "r²SCAN single point, 7 runs: from 15 s (10 atoms, 750 k-points) to 8.6 min (60 atoms, 5×5×5 k-mesh) on 16 vCPUs (AMD EPYC), summing to 18 min.", "r²SCAN relaxation in a fixed cell, 9 runs (60 atoms, 16 k-points): from 61 s (4 steps) to 14 min (spin-polarised, 7 steps) on 16 vCPUs (AMD EPYC), summing to 42 min.", "Together these used 16 vCPU-hours.", "Its runs, timed or not, include those on the perfect crystal, but not any shared ones behind its elements' energies and its competing phases."]}}